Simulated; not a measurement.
{"formula": "La2C2Cl", "space_group": "C2/c", "property": "orbital make-up of the electronic states", "method": {"name": "r²SCAN, with Löwdin's projections of the states", "program": "our DFT code", "known_error": "In our tests on 61 crystals, our DFT code and VASP agreed within 0.05 eV on a centre and 1 point on a share nine times in ten, but another choice of orbitals often changes a share by 10 to 60% of itself, and typically moves a centre by 0.1 eV, or by 0.3 for an early metal's d and 0.7 for a metal's p."}, "notes": ["Our DFT code projects the states on free atoms' orbitals, made orthogonal by Löwdin's method, and our own script averages over energy, so counts and shares are approximate.", "A shell's centre is the mean energy of the middle 80% of its filled states, over all its element's atoms, and its marks are the means around their 10% and 90% points. Its count includes its share of the bonds, so a formally empty shell has one too.", "Energies are from the Fermi level, and states are counted down to −12 eV, or −17 for La 5d, C 2p and Cl 3p. A shell may have gaps between its marks, so its centre is a mean and needn't be a level. Weight in a distant band can pull a mark far out, and the centre too.", "Densities of states are of both spins, and are converged to about 5%, except beside narrow peaks and in dips. Those at the Fermi level are averaged over about 0.1 eV, so beside a steep edge they take in its tail.", "The rest of the states lies in shells that aren't named, such as most elements' outer s, or in no orbital, as between the atoms. Most metals' empty p shells aren't projected on, so their neighbours' counts and shares take in part of that weight.", "The d shell of La is wide enough to take in part of the neighbours' states, so its weight in the filled states and at the Fermi level can be too high.", "The f shell of La is empty in the free atom, so its count is mixed in from other states, and its weight in the filled states and at the Fermi level depends much on the projection."], "values": {"filled_shells": {"La 5d": {"electrons_per_atom": 1.9, "centre_eV": -3.04, "lower_mark_eV": -7.5, "upper_mark_eV": -0.4}, "La 4f": {"electrons_per_atom": 0.2, "centre_eV": -2.31, "lower_mark_eV": -6.3, "upper_mark_eV": -0.2}, "C 2p": {"electrons_per_atom": 3.0, "centre_eV": -3.88, "lower_mark_eV": null, "upper_mark_eV": -1.1}, "Cl 3p": {"electrons_per_atom": 5.4, "centre_eV": -6.27, "lower_mark_eV": -6.8, "upper_mark_eV": -5.6}}, "states_at_the_fermi_level_per_eV_per_atom": 0.25, "mean_states_per_eV_per_atom_in_ranges_from_the_fermi_level": {"−1.5 to 0 eV": 0.37, "−0.3 to 0 eV": 0.38, "0 to 0.3 eV": 0.16, "0 to 1.5 eV": 0.37}, "shares_at_the_fermi_level_percent": {"La 5d": 50, "C 2p": 35, "La 4f": 12, "Cl 3p": 1, "the rest": 3}, "states_at_the_fermi_level_per_eV_per_atom_of_its_element": {"La 5d": 0.31, "La 4f": 0.072, "C 2p": 0.21, "Cl 3p": 0.011}}, "structure": {"cell": {"a": 14.952, "b": 4.243, "c": 6.78, "beta": 101.35}, "sites": [["La", "8f", 0.1484, 0.2017, 0.1529], ["C", "8f", 0.2225, 0.3623, 0.5273], ["Cl", "4e", 0, 0.7118, 0.25]], "relaxed_in": "r²SCAN", "starting_structure": "a calculated one from the Materials Project"}, "ground_state": {"method": "r²SCAN", "program": "our DFT code", "energy_above_hull_meV_per_atom": 0, "magnetic_order": "none"}, "notes_on_the_results": {"notes": ["Part of C 2p lies far down, among the s bands, which pull its lower mark down to −9.0 eV, so that isn't given as a value.", "Within 1.5 eV of the Fermi level the density of states, per eV and atom and averaged over about 0.1 eV, is highest (0.80) at the upper end of that range. Within 1.5 eV of the Fermi level it is lowest (0.14) at +0.35 eV."]}, "run_times": {"this_property": ["Our DFT code, r²SCAN single point with density of states (10 atoms, 486 k-points, 2,560-point k-mesh for the density of states): 46 s on 16 vCPUs (AMD EPYC)."]}}